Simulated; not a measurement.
{"material": "amorphous SiO₂/largely crystalline HfO₂ with an oxide layer of 50% Ca and 50% Pb", "family": "dipole layers between amorphous silica and largely crystalline hafnia", "design": {"dopant": "Ca", "codopant": "Pb", "share": 50}, "added_cations_1e14_per_cm2": {"Ca": 3.63, "Pb": 3.63}, "method": "Learned potentials made this structure. NEP89 quenched the two films, and PET-MAD relaxed them, and then, with every mass set to 25 u, melted the middle of the stack at 5000 K, held it at 3200 K for 4.5 ps, cooled it to 1400 K in 9 ps and then to 100 K, and relaxed it. r²SCAN at 500 eV (PAW, Γ point, dipole correction) then relaxed it for up to 12 steps, towards 0.12 eV/Å. Atoms tagged 0 stayed where the potentials put them, and those tagged 2 moved as one body. The undoped stacks' and crystalline oxides' values were calculated beforehand in the DFT code, with the same PAW files. A threshold shift is the vacuum step of a blank, which is the same stack with a layer of HfO₂, less this stack's.", "check_against_measurements": "This method missed its check: for six elements, differences between mean shifts were 0.32 V off, where 0.25 was allowed and predicting no change gives 0.44. That supports a large change's direction, and not its size. The other quantities are unchecked. No measured shift was compared for Ca. No measured shift was compared for Pb.", "limits": "There is no silicon channel, gate metal or fixed charge, and the layer was put at the interface by hand. The potentials have no explicit long-range electrostatics. PET-MAD's energies favour large dipoles more than r²SCAN's do, so it probably exaggerates differences between layers. The slab's free faces can set its gap. The melt's height is fixed by an assumed volume for each oxide, which the added thickness mostly repeats.", "note": "This is one small glass. Its step scatters from glass to glass by 0.6 to 1.2 V, depending on the layer, so only the mean of many is a prediction. A state's shares are as the DFT code divides it among the atoms, and another division would give other shares.", "zero_of_the_shifts": "The blank only adds HfO₂ to HfO₂, which should shift nothing, yet its vacuum step lies 0.26 ± 0.05 V from that of the stack with no layer, for an unknown cause. So the zero of these shifts is unsure by about that much, and those from the blank were mostly more negative than the measured ones.", "threshold_shift_of_all_cells_V": {"mean": -0.841, "standard_error": 0.073, "cells": 128, "mean_from_the_stack_with_no_layer": -0.576}, "r2SCAN": {"vacuum_step_hafnia_less_silica_eV": -0.936, "slab_gap_eV": 3.671, "highest_filled_state_shares": {"Si": 0.01, "O": 0.73, "Hf": 0.03, "Ca": 0.0, "Pb": 0.23}, "lowest_empty_state_shares": {"Si": 0.01, "O": 0.42, "Hf": 0.06, "Ca": 0.01, "Pb": 0.5}, "threshold_shift_V": -0.859, "largest_force_left_eV_per_angstrom": 0.087, "dopants": {"Ca": {"effective_coordination_number": 4.26, "oxygen_bond_angstrom": 2.349, "share_of_its_oxygens_on_Si": 0.13, "share_of_its_oxygens_on_Hf": 0.87}, "Pb": {"effective_coordination_number": 3.29, "oxygen_bond_angstrom": 2.347, "share_of_its_oxygens_on_Si": 0.22, "share_of_its_oxygens_on_Hf": 0.78}}, "Si_O_Si_bridges": 46, "oxygens_on_one_Si": 4, "O_O_bonds": 0}, "structure_from_the_learned_potentials": {"cell_angstrom": [10.5, 10.5, 29.0], "elements": "Si O O Si O O Si O O O O O O O O O O O Si Si O Si O O O O Si Si O O Si O O Si Si O Si O Si Si O O O O Si Si O O O O O O O Si Si O O O Si Si Si O O Si O O O Si O O O Si O O O O Hf O O O O Hf O O O O Hf O O O O O O Hf O Hf O O Hf O O O O Hf Hf Hf Hf Hf O Hf Hf Hf Hf O Hf Hf Hf O Hf O O O O Hf O Hf O O O O O O O O O O Hf O O Hf O Hf O O O O O Ca Pb Pb Ca Ca O O Pb Pb O O O Ca", "tags": "0010011010001101100100001001101110110010011110000110110111001001011101011112112111121122221212222122122211212111212211221112211122121222112221121111111111111111", "positions_angstrom": [[9.808, 4.388, 5.988], [6.827, 3.411, 7.782], [9.625, 6.352, 12.119], [0.954, 9.727, 6.436], [6.502, 7.398, 5.44], [4.783, 6.845, 10.001], [3.005, 4.502, 9.149], [2.878, 5.903, 8.344], [8.687, 7.407, 9.785], [0.759, 0.532, 5.45], [5.803, 4.938, 5.992], [9.678, 7.114, 7.444], [5.488, 5.512, 12.207], [4.008, 1.499, 11.634], [9.866, 4.404, 7.603], [2.885, 8.338, 9.121], [1.611, 1.989, 11.222], [4.779, 7.23, 7.277], [6.358, 0.833, 6.424], [9.635, 10.284, 10.802], [8.28, 4.0, 5.594], [10.03, 7.358, 5.881], [0.396, 3.266, 5.496], [7.738, 0.859, 7.323], [6.42, 4.368, 10.134], [0.888, 8.255, 5.755], [6.811, 3.658, 6.186], [10.02, 6.845, 10.633], [2.651, 9.853, 11.26], [4.859, 0.7, 7.14], [0.061, 4.159, 9.018], [3.35, 6.942, 12.356], [9.796, 1.113, 11.784], [3.263, 0.778, 7.574], [5.829, 3.312, 9.046], [3.309, 4.815, 10.735], [3.914, 7.117, 8.62], [10.159, 9.804, 7.458], [5.63, 1.501, 11.392], [6.037, 6.415, 6.635], [4.265, 3.652, 8.601], [10.413, 3.672, 12.45], [5.878, 1.881, 9.809], [1.626, 3.737, 8.905], [4.19, 6.059, 11.344], [0.844, 1.93, 6.301], [7.196, 6.24, 7.794], [6.655, 10.052, 5.443], [10.175, 5.834, 5.314], [0.574, 9.968, 9.996], [10.459, 5.527, 9.826], [2.39, 1.992, 6.864], [0.924, 7.638, 10.758], [2.775, 0.927, 10.778], [7.415, 8.677, 5.837], [9.02, 9.143, 11.706], [9.913, 3.01, 9.964], [3.1, 0.936, 9.186], [9.21, 0.554, 7.97], [8.287, 7.394, 8.212], [0.052, 2.468, 11.353], [6.299, 2.237, 5.579], [8.869, 8.301, 5.193], [1.794, 8.885, 10.233], [10.222, 1.77, 7.5], [7.917, 4.499, 12.385], [6.305, 0.187, 11.9], [6.481, 4.293, 11.751], [7.6, 8.695, 7.479], [8.8, 0.327, 9.508], [2.43, 9.941, 7.104], [9.4, 4.92, 12.866], [4.257, 5.724, 17.939], [2.651, 7.867, 19.555], [5.913, 5.215, 19.981], [6.305, 9.029, 23.796], [2.631, 4.997, 16.705], [10.439, 8.248, 18.972], [2.806, 9.032, 23.798], [9.912, 0.56, 20.036], [10.007, 5.329, 20.076], [3.208, 9.27, 18.228], [8.244, 0.009, 18.185], [4.551, 6.626, 21.793], [1.628, 4.257, 15.132], [7.732, 7.106, 18.609], [4.55, 2.629, 23.37], [9.803, 6.59, 23.755], [1.053, 9.351, 21.985], [2.803, 3.777, 23.807], [9.547, 5.213, 17.187], [6.301, 1.336, 23.741], [6.539, 8.767, 16.639], [2.804, 10.466, 22.264], [1.045, 1.381, 21.785], [6.305, 10.467, 22.268], [4.549, 1.376, 21.784], [5.16, 8.488, 14.03], [9.804, 10.471, 22.271], [9.805, 9.034, 23.802], [3.657, 2.692, 19.075], [4.554, 9.349, 21.979], [8.054, 1.38, 21.788], [4.555, 7.883, 23.374], [10.279, 10.005, 18.234], [6.959, 8.884, 18.491], [1.051, 2.629, 23.375], [2.852, 1.865, 17.225], [6.298, 3.777, 23.797], [1.002, 6.647, 19.556], [8.366, 5.152, 18.675], [8.066, 1.426, 19.663], [8.056, 7.883, 23.375], [5.041, 8.348, 18.937], [6.301, 5.217, 22.274], [2.802, 5.218, 22.28], [4.312, 6.626, 19.752], [6.817, 4.658, 17.367], [1.054, 7.885, 23.38], [9.801, 1.338, 23.745], [4.11, 3.421, 16.62], [3.1, 10.465, 20.102], [1.488, 3.278, 17.63], [9.803, 5.22, 22.281], [8.056, 6.629, 21.792], [4.672, 1.113, 19.736], [1.68, 0.218, 17.858], [6.415, 10.472, 20.109], [8.054, 4.103, 21.987], [8.057, 9.352, 21.982], [2.679, 5.391, 20.173], [2.804, 6.59, 23.751], [3.784, 5.964, 15.284], [2.799, 1.335, 23.735], [1.052, 4.104, 21.992], [6.306, 6.587, 23.745], [3.403, 7.617, 14.271], [3.523, 8.626, 16.376], [4.549, 4.1, 21.982], [8.051, 2.631, 23.374], [9.801, 3.78, 23.807], [5.304, 3.961, 18.4], [8.936, 3.096, 19.088], [1.049, 6.632, 21.797], [1.527, 8.274, 14.389], [1.438, 6.319, 17.576], [2.903, 1.274, 15.292], [5.076, 10.086, 15.593], [0.796, 10.317, 14.502], [3.29, 3.165, 14.036], [6.87, 8.706, 12.271], [0.7, 2.934, 19.836], [4.424, 0.432, 17.765], [6.288, 2.409, 19.23], [10.052, 3.494, 15.878], [10.289, 7.142, 15.861], [9.462, 5.172, 14.436], [5.994, 2.847, 12.279], [10.173, 9.63, 16.285], [5.783, 6.642, 16.39]]}, "structure_after_r2SCAN": {"cell_angstrom": [10.5, 10.5, 29.0], "elements": "Si O O Si O O Si O O O O O O O O O O O Si Si O Si O O O O Si Si O O Si O O Si Si O Si O Si Si O O O O Si Si O O O O O O O Si Si O O O Si Si Si O O Si O O O Si O O O Si O O O O Hf O O O O Hf O O O O Hf O O O O O O Hf O Hf O O Hf O O O O Hf Hf Hf Hf Hf O Hf Hf Hf Hf O Hf Hf Hf O Hf O O O O Hf O Hf O O O O O O O O O O Hf O O Hf O Hf O O O O O Ca Pb Pb Ca Ca O O Pb Pb O O O Ca", "tags": "0010011010001101100100001001101110110010011110000110110111001001011101011112112111121122221212222122122211212111212211221112211122121222112221121111111111111111", "positions_angstrom": [[9.808, 4.388, 5.988], [6.827, 3.411, 7.782], [9.727, 6.41, 12.149], [0.954, 9.727, 6.436], [6.502, 7.398, 5.44], [4.865, 6.78, 9.922], [3.013, 4.512, 9.16], [2.878, 5.903, 8.344], [8.64, 7.434, 9.796], [0.759, 0.532, 5.45], [5.803, 4.938, 5.992], [9.678, 7.114, 7.444], [5.56, 5.423, 12.164], [4.156, 1.444, 11.607], [9.866, 4.404, 7.603], [2.988, 8.381, 9.122], [1.741, 2.022, 11.207], [4.779, 7.23, 7.277], [6.358, 0.833, 6.424], [9.81, 10.298, 10.744], [8.28, 4.0, 5.594], [10.03, 7.358, 5.881], [0.396, 3.266, 5.496], [7.738, 0.859, 7.323], [6.465, 4.343, 10.086], [0.888, 8.255, 5.755], [6.811, 3.658, 6.186], [10.035, 6.95, 10.653], [2.711, 9.866, 11.277], [4.859, 0.7, 7.14], [0.05, 4.215, 9.037], [3.567, 7.05, 12.256], [9.943, 1.098, 11.749], [3.263, 0.778, 7.574], [5.828, 3.299, 9.027], [3.343, 4.827, 10.739], [3.914, 7.117, 8.62], [10.159, 9.804, 7.458], [5.775, 1.449, 11.327], [6.037, 6.415, 6.635], [4.265, 3.652, 8.601], [10.538, 3.696, 12.407], [5.924, 1.849, 9.743], [1.615, 3.787, 8.919], [4.3, 6.044, 11.296], [0.844, 1.93, 6.301], [7.196, 6.24, 7.794], [6.655, 10.052, 5.443], [10.175, 5.834, 5.314], [0.717, 10.017, 9.9], [10.373, 5.581, 9.833], [2.39, 1.992, 6.864], [1.008, 7.637, 10.661], [2.876, 0.929, 10.776], [7.415, 8.677, 5.837], [9.33, 9.047, 11.588], [9.968, 3.012, 9.966], [3.164, 0.932, 9.182], [9.21, 0.554, 7.97], [8.287, 7.394, 8.212], [0.17, 2.482, 11.331], [6.299, 2.237, 5.579], [8.869, 8.301, 5.193], [1.887, 8.904, 10.221], [10.222, 1.77, 7.5], [8.047, 4.535, 12.254], [6.5, 0.153, 11.808], [6.6, 4.262, 11.688], [7.6, 8.695, 7.479], [8.861, 0.309, 9.519], [2.43, 9.941, 7.104], [9.509, 4.933, 12.824], [5.026, 5.749, 17.627], [3.472, 7.895, 19.285], [6.774, 5.238, 19.63], [7.139, 9.071, 23.484], [3.285, 5.014, 16.496], [11.224, 8.314, 18.84], [3.641, 9.074, 23.486], [10.72, 0.667, 19.735], [10.802, 5.371, 19.801], [3.984, 9.306, 17.969], [9.043, 0.052, 17.898], [5.386, 6.668, 21.481], [2.096, 4.48, 14.951], [8.517, 7.203, 18.289], [5.384, 2.67, 23.058], [10.637, 6.632, 23.442], [1.888, 9.393, 21.672], [3.638, 3.819, 23.495], [10.31, 5.312, 17.037], [7.135, 1.377, 23.428], [7.287, 8.809, 16.274], [3.638, 10.508, 21.952], [1.88, 1.422, 21.472], [7.14, 10.508, 21.955], [5.384, 1.418, 21.472], [5.767, 8.4, 13.762], [10.639, 10.512, 21.958], [10.639, 9.076, 23.49], [4.456, 2.733, 18.777], [5.389, 9.391, 21.666], [8.888, 1.421, 21.476], [5.389, 7.924, 23.062], [11.066, 10.029, 18.028], [7.722, 8.952, 18.124], [1.885, 2.67, 23.062], [3.602, 1.883, 16.956], [7.132, 3.819, 23.485], [1.802, 6.701, 19.299], [9.075, 5.231, 18.483], [8.845, 1.479, 19.353], [8.89, 7.924, 23.063], [5.824, 8.381, 18.595], [7.136, 5.259, 21.961], [3.636, 5.26, 21.968], [5.131, 6.652, 19.434], [7.611, 4.703, 17.047], [1.888, 7.926, 23.067], [10.636, 1.38, 23.433], [4.815, 3.453, 16.293], [3.921, 10.499, 19.79], [2.257, 3.307, 17.378], [10.638, 5.262, 21.969], [8.891, 6.67, 21.48], [5.487, 1.168, 19.422], [2.439, 0.232, 17.577], [7.218, 10.513, 19.796], [8.888, 4.144, 21.675], [8.892, 9.393, 21.67], [3.507, 5.424, 19.86], [3.638, 6.631, 23.438], [4.401, 5.968, 15.039], [3.634, 1.377, 23.423], [1.887, 4.146, 21.68], [7.141, 6.628, 23.433], [3.972, 7.671, 14.172], [4.241, 8.692, 16.076], [5.383, 4.141, 21.67], [8.886, 2.673, 23.062], [10.635, 3.821, 23.494], [6.078, 3.987, 18.019], [9.688, 3.166, 18.807], [1.884, 6.673, 21.484], [2.121, 8.4, 14.243], [2.206, 6.443, 17.31], [3.492, 1.337, 15.018], [5.815, 10.11, 15.24], [1.401, 10.423, 14.342], [3.676, 3.282, 13.773], [7.124, 8.618, 11.951], [1.443, 2.99, 19.552], [5.193, 0.469, 17.445], [7.077, 2.435, 18.853], [10.579, 3.589, 15.728], [10.961, 7.206, 15.592], [9.546, 5.12, 14.391], [6.18, 2.789, 12.21], [10.885, 9.548, 16.106], [6.542, 6.646, 16.011]]}, "run_times": ["melt and quench of 2 cells with the learned potential PET-MAD, 64 runs (160 atoms): 2,418 to 5,605 s each on 4 vCPUs (AMD EPYC, Intel Xeon).", "r²SCAN relaxation, 128 runs (160 atoms): 101 to 1,026 s each on 16 vCPUs (AMD EPYC, Intel Xeon).", "HSE06 single point, 4 runs (160 atoms): 413 to 654 s each on 16 vCPUs (AMD EPYC)."]}